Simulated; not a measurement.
{"formula": "Na2WF7", "space_group": "C2/c", "property": "a calculation that gave no result", "of": {"calculation": "magnetocrystalline anisotropy", "settings": {"functional": "r2SCAN", "self-consistent": false}}, "method": {"name": "magnetocrystalline anisotropy, for the crystal as relaxed in r²SCAN+U (U = 3 eV on W)", "program": "dft"}, "notes": ["The remaining notes are on the crystal's structure and ground state.", "The gap in r²SCAN+U may be too narrow, but a U on Mo or W can also open a gap in a crystal that is really a metal.", "The magnetic orders were compared without spin–orbit coupling, which is strong on W, and can change which is lowest.", "r²SCAN+U can choose the wrong magnetic order, or give one to a crystal that really has none.", "A U can give moments to a compound with one d electron that really has none, as it does the metal SrVO₃, and VO₂, whose ions really pair."], "caution": "The crystal's structure or ground state is in some doubt; see the notes after the results.", "structure": {"cell": {"a": 12.35, "b": 6.201, "c": 8.547, "beta": 126.81}, "sites": [["Na", "8f", 0.1891, 0.0871, 0.2891], ["W", "4e", 0, 0.629, 0.25], ["F", "4e", 0, 0.9482, 0.25], ["F", "8f", 0.0857, 0.3249, 0.0252], ["F", "8f", 0.1228, 0.3798, 0.3804], ["F", "8f", 0.1634, 0.2963, 0.7768]], "relaxed_in": "r²SCAN+U (U = 3 eV on W)", "starting_structure": "a calculated one from the Alexandria database"}, "ground_state": {"method": "r²SCAN+U", "program": "dft", "energy_above_hull_meV_per_atom": 27, "magnetic_order": "antiferromagnetic", "kind_of_order_is_decided_in_this_method": false}, "notes_on_the_results": {"notes": ["The anisotropy is not settled, since second variation couldn't be solved, and self-consistent runs alone aren't made for an order of so low a symmetry. The finest k-mesh has 75 points, with a smearing of 0.05 eV.", "The remaining notes are on the crystal's structure and ground state.", "The magnetic order is undecided, since the lowest states are too close to rank with confidence.", "The gap depends on the order: in r²SCAN+U and on the same k-points, another state, with a net moment of 1.0 μB per formula unit, has a gap that is 0.18 eV narrower."]}, "run_times": {"this_calculation": ["r²SCAN single point with force-theorem magnetic anisotropy, stopped by an error (20 atoms, 36 k-points, spin-polarised): 39 s on 16 vCPUs (Intel Xeon).", "r²SCAN single point (20 atoms, 36 k-points, spin-polarised): 1.9 min on 4 vCPUs (Intel Xeon).", "r²SCAN single point (20 atoms, 75 k-points, spin-polarised): 33 s on 16 vCPUs (Intel Xeon).", "pymatgen, Ewald sums of magnetic dipoles: 1 s on 4 vCPUs (AMD EPYC).", "Together these used 27 vCPU-minutes."]}}